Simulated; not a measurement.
{"formula": "Sr2CoIrO6", "space_group": "P-1", "property": "refractive index and optical absorption", "method": {"name": "r²SCAN+U by independent particles, moved to HSE06's gap, without excitons, local fields, phonons or spin–orbit coupling", "program": "dft", "known_error": "We have no test on magnets, and in our tests on 54 other crystals with direct gaps over 1.2 eV, it missed the refractive index measured below the gap by 3% on average."}, "notes": ["In a magnet one shift for all transitions is crude, and those within an ion's own shell, which colour many such crystals, are missing. If p, d or f levels of Ir form a band edge, spin–orbit coupling mixes them, which can brighten a weak or forbidden transition, though not one that parity forbids, and can shrink the spread between polarisations.", "Spin–orbit coupling, which is left out, may change the gap and this spectrum.", "The onsets share the error of HSE06's gap. In our tests on 44 magnetic insulators of 3d metals, HSE06 missed the measured gap, mostly an edge of absorption, by 0.7 eV on average, and was usually too wide.", "The remaining notes are on the crystal's structure and ground state.", "With spin–orbit coupling a gap in r²SCAN+U is usually too narrow, so it needn't be nearer the real one than the gap without.", "The magnetic orders were compared without spin–orbit coupling, which is strong on Ir, and can change which is lowest.", "r²SCAN+U can choose the wrong magnetic order, or give one to a crystal that really has none.", "With a U, an order of the d orbitals can distort a crystal far more than it really does."], "caution": "Some of these results are doubtful; see the notes after them.", "values": {"refractive_index_at_long_wavelengths": 2.77, "electronic_permittivity": 7.65, "refractive_index_at_589_nm": 2.62, "refractive_index_at_589_nm_by_polarisation": {"at 31° from c": 2.77, "at 6° from a": 2.5, "at 30° from b": 2.59}, "birefringence_at_long_wavelengths": 0.158, "birefringence_at_589_nm": 0.264, "abbe_number": null, "onset_of_direct_absorption_at_1_per_μm_eV": 1.54, "onset_above_band_gap_eV": 0.22, "onset_of_direct_absorption_at_10_per_μm_eV": 1.71, "direct_absorption_at_589_nm_per_μm": 43, "efficiency_of_an_ideal_solar_cell_0.5_μm_thick_by_direct_absorption_percent": 26.9}, "structure": {"cell": {"a": 5.568, "b": 5.59, "c": 7.917, "alpha": 89.93, "beta": 89.9, "gamma": 89.52}, "sites": [["Sr", "2i", 0.0192, 0.5038, 0.7507], ["Sr", "2i", 0.4791, 0.003, 0.2489], ["Co", "1a", 0, 0, 0], ["Co", "1h", 0.5, 0.5, 0.5], ["Ir", "1b", 0, 0, 0.5], ["Ir", "1e", 0.5, 0.5, 0], ["O", "2i", 0.013, 0.9498, 0.2586], ["O", "2i", 0.213, 0.2684, 0.4776], ["O", "2i", 0.2341, 0.2823, 0.0214], ["O", "2i", 0.273, 0.788, 0.5311], ["O", "2i", 0.2808, 0.7651, 0.9687], ["O", "2i", 0.494, 0.5492, 0.2415]], "relaxed_in": "r²SCAN+U (U = 2.3 eV on Co)", "starting_structure": "a calculated one from the Alexandria database"}, "ground_state": {"method": "r²SCAN+U", "program": "dft", "energy_above_hull_meV_per_atom": 0, "magnetic_order": "antiferromagnetic"}, "notes_on_the_results": {"notes": ["Every transition is moved up by 0.66 eV, which makes the least direct gap 1.36 eV, as in HSE06. The band gap in HSE06 is 1.32 eV, and without phonons nothing is absorbed between the two.", "The transition across r²SCAN+U's least direct gap is forbidden or nearly so: its Kane energy 2|p|²/m is under 0.01 eV. No transition at that point up to 3.0 eV higher has a mean Kane energy of 1 eV.", "Some polarisation reaches 1 per μm at 1.51 eV, and at 1.60 eV all of them do, a spread of 0.09 eV. The first polarisation lies along c and the last at 29° from b, 78° apart.", "Up to 8 eV, the mean ε₂, smoothed, has peaks of 11 at 2.0 eV, 7.6 at 3.2 eV and 4.8 at 5.4 eV.", "Light of 589 nm lies above the direct gap, so the index there is the real part of a complex one, which we haven't tested and which can change fast with the wavelength. The mean index doesn't rise from 656 nm to 486, where it is 3.80 and 2.23, so it has no Abbe number.", "Sunlight (AM1.5G) offers 35.5 mA/cm² above the band gap of 1.32 eV, of which a film 500 nm thick on a mirror, with no reflection at its front, absorbs 28.7. With only the radiative loss of a perfect absorber with that gap, a film's efficiency would be 26.9%.", "HSE06 can hold up moments and open a false gap in a compound of a 4d or 5d metal that is really a metal, as many ruthenates and molybdates are.", "The remaining notes are on the crystal's structure and ground state.", "The crystal's relaxation began in space group P2_1/c with 20 atoms in the primitive cell, and didn't keep that symmetry.", "The ground state's band edges weren't searched for again with spin–orbit coupling, so its gap with that may be too wide.", "The crystal has moments on Ir, which has no U, and in our tests on such compounds the gap in r²SCAN+U was typically a third of HSE06's."]}, "run_times": {"this_property": ["HSE06 single point (40 atoms, 16 k-points, spin-polarised): 92 s on 32 vCPUs (AMD EPYC).", "r²SCAN+U single point with independent-particle optics, 2 runs (40 atoms, 96 k-points, spin-polarised): 3.8 min (1 k-point for the optics, 130 empty bands) and 1.7 h (190 empty bands) on 16 vCPUs (AMD EPYC).", "Together these used 28 vCPU-hours."]}}